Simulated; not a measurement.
{"formula": "ZrGe2", "space_group": "Cmcm", "property": "dilute substitutional solute", "of": {"solute": "Au"}, "method": {"name": "r²SCAN supercell, relaxed in a fixed cell and corrected for its strain", "program": "dft", "known_error": "In pure non-magnetic metals, plain r²SCAN missed 22 measured heats of solution by 0.13 eV on average and up to 0.5, 32 changes of volume by 0.6 Å³ and up to 3.8, with transition metals' the worst, and 18 bindings with a vacancy by 0.07 eV and up to 0.2, and all three heats at saturation were 0.3 to 0.7 eV too high; no compound was checked."}, "notes": ["One atom of Au took the place of one of Ge or Zr in a supercell of 54 atoms that repeats every 9.5 Å, and the atoms were relaxed in the fixed cell. Each of three unlike sites was calculated.", "An element's sites are numbered in the order in which the structure lists them."], "caution": "Some of these results are doubtful; see the notes after them.", "values": {"replaces": "Ge", "site": ["Ge", "4c", 0, 0.7496, 0.25], "heat_of_solution_from_its_element_eV": -0.25, "chemical_potential_of_the_replaced_atom_for_that_heat_from_its_element_eV": -0.13, "heat_of_solution_at_saturation_eV": -0.07, "change_of_volume_Å3_per_solute_atom": -0.2}, "structure": {"cell": {"a": 3.815, "b": 15.235, "c": 3.77}, "sites": [["Zr", "4c", 0, 0.1062, 0.25], ["Ge", "4c", 0, 0.4425, 0.25], ["Ge", "4c", 0, 0.7496, 0.25]], "relaxed_in": "r²SCAN", "starting_structure": "a measured one from the Crystallography Open Database"}, "ground_state": {"method": "r²SCAN", "program": "dft", "energy_above_hull_meV_per_atom": 0, "magnetic_order": "none"}, "notes_on_the_results": {"notes": ["Its heat of solution on Ge2 is −0.25 eV, counted from fcc Au (space group Fm-3m), so dissolving it gives off heat. That is for the growth of the host that favours the solute most, with a chemical potential, counted from the element at 0 K, of −0.13 eV for Ge, in equilibrium with solid ZrGe from the Materials Project. The heat would be −0.07 eV on Ge1 and 2.07 eV on Zr, in the growth that favours each. So those differences needn't be site preferences. The Au prefers the site of Ge2 to that of Zr by 2.58 eV where the host is grown poorest in Ge, and the site of Ge2 to that of Zr by 2.19 eV where it is poorest in Zr. At saturation the heat on Ge2 is −0.07 eV, with chemical potentials, counted from the elements at 0 K, of −0.17 eV for Au and −0.13 eV for Ge, in equilibrium with solid ZrGe from the Materials Project and solid ZrAu₄ from the Materials Project. With little or no cost even then, it may dissolve far beyond the dilute limit, or form a compound that isn't listed.", "With the Au on Ge2, relaxing moves the nearest atoms: 4 Ge by 0.03 Å inwards; 4 Zr by 0.08 Å outwards. The Au stays on the site, and as nearest neighbours has 4 Ge at 2.65 Å and 4 Zr at 2.97 Å. By the cell's stress and the host's bulk modulus, each atom of Au would hardly change the crystal's volume, by −0.2 Å³. This state has no moments, and no run started with one on the solute.", "On Ge1 the Au would change the volume by +3.0 Å³, and has 2 Ge at 2.51 Å and 4 Zr at 2.85 Å. On Zr it would change the volume by +6.5 Å³, ends 0.90 Å off the site, and has 5 Ge at 2.44 to 2.69 Å.", "No site between the atoms was calculated. Each cell was relaxed again after the Au had been pushed 0.3 Å off its place, so that no symmetry could hold it. That lowered the cell's energy by 0.09 eV for the lone Au on Zr, and the results above are for that form. A lower form may still have been missed. Zero-point motion and the entropy of vibrations are left out."]}, "run_times": {"this_property": ["Choice of a supercell: 3 s on 16 vCPUs (Intel Xeon).", "r²SCAN single point (6 atoms, 1,296 k-points): 17 s on 4 vCPUs (Intel Xeon 6975P-C).", "r²SCAN single point, 2 runs (6 atoms, 1,296 k-points): 18 to 20 s each on 4 vCPUs (AMD EPYC).", "r²SCAN single point, 8 runs (54 atoms): from 39 s (16 k-points, spin-polarised) to 3.4 min (144 k-points) on 16 vCPUs (AMD EPYC), summing to 12 min.", "r²SCAN relaxation in a fixed cell, 10 runs (54 atoms, 16 k-points): from 25 s (4 steps) to 88 s (7 steps) on 16 vCPUs (AMD EPYC), summing to 8.7 min.", "Together these used 5.6 vCPU-hours.", "Its runs, timed or not, include those on the perfect crystal, but not any shared ones behind its elements' energies and its competing phases."]}}